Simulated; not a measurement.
{"formula": "La3Te4", "space_group": "I-43d", "property": "surface energy and work function", "of": {"face": "(2 1 1)", "terminations": ["half a plane of Te, with Te at 0.60 Å and La at 1.09 Å beneath it as cut", "half a plane of Te, with Te at 0.18 Å and La at 1.38 Å beneath it as cut"]}, "method": {"name": "r²SCAN+rVV10 on a slab", "program": "dft", "known_error": "In our r²SCAN tests, work functions were 0.2 eV too low on average and up to 0.7 (37 faces of 16 crystals), and five elements' mean surface energies within 21% of measurement; compounds' are untested."}, "notes": ["The surface stress is rough: in our test on one face of a metal, it went from 0.8 to 1.9 N/m with the mesh and the thickness.", "The cut leaves half of one plane on each side, and a face that ends in a whole plane can have very different values.", "The cut breaks 17.5 La–Te (3.26 to 3.43 Å) bonds per nm², for the two new faces together.", "The slab's two sides differ, so its energy and stress are their means, and any pair of numbers is in the order of the terminations.", "The slab is bare and stoichiometric. A learned potential (PET-OMat) chose its cut and starting positions, from which r²SCAN+rVV10 relaxed it, with its middle held. A reconstruction may have been missed, and no other thickness was tried.", "The values leave out spin–orbit coupling."], "values": {"mean_surface_energy_J_per_m2": 0.69, "work_function_eV": [3.63, 3.92], "mean_tensile_surface_stress_averaged_over_directions_N_per_m": 0.8, "outer_atoms_move_out_from_slab_middle_A": [{"Te": -0.09}, {"Te": -0.03}]}, "structure": {"cell": {"a": 9.657}, "sites": [["La", "12a", 0.375, 0, 0.25], ["Te", "16c", 0.0755, 0.0755, 0.0755]], "relaxed_in": "r²SCAN+rVV10", "starting_structure": "a measured one from the Crystallography Open Database", "slab": {"atoms": 42, "thickness_A": 11.8, "surface_cell": {"a": 8.36, "b": 13.66, "gamma": 90.0}}}, "ground_state": {"method": "r²SCAN+rVV10", "program": "dft", "energy_above_hull_meV_per_atom": 1, "magnetic_order": "none"}, "notes_on_the_results": {"notes": ["Another cut of this face gives 0.66 J/m², as the mean of its two sides."]}, "run_times": {"this_property": ["The learned potential PET-OMat, first guess at the structure, which DFT may not use (14 atoms): 8 s on 4 vCPUs (AMD EPYC).", "The learned potential PET-OMat, screening and relaxations of candidate slabs, 3 runs (at most 112 atoms): from 69 s (1 face) to 4.6 min (9 faces) on 16 vCPUs (AMD EPYC), summing to 7.9 min.", "r²SCAN+rVV10 relaxation in a fixed cell, 8 runs (cell with vacuum): from 78 s (28 atoms, 25 k-points, 5 steps) to 5.0 min (56 atoms, 15 k-points, 6 steps) on 16 vCPUs (AMD EPYC), summing to 20 min.", "r²SCAN+rVV10 single point, 12 runs: from 57 s (14 atoms, 504 k-points) to 4.4 min (28 atoms, 280 k-points) on 16 vCPUs (AMD EPYC), summing to 27 min.", "Together these used 15 vCPU-hours.", "These runs were for 8 cuts of its faces together."]}}